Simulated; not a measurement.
{"formula": "BaAg2SbSe4", "space_group": "I222", "property": "relaxed structure and formation energy", "method": {"name": "r²SCAN+rVV10", "program": "dft"}, "notes": ["A learned potential took the relaxation's first steps, and DFT finished it. No distortion of lower symmetry was looked for, except any that an order of spins or orbitals brings, so the crystal may be unstable against one.", "The values with spin–orbit coupling rest on a further run, with no atom moved and the spins started along c. All the others leave it out.", "The hull is built from a list of measured and predicted phases of these elements, in the same method. Most of those were relaxed by a learned potential and then loosely by DFT, which in a few left the potential's cell as it was.", "In our tests the cohesive energies of 22 transition metals missed by 0.4 eV per atom on average, and a compound carries its elements' errors in proportion.", "Our list of phases has no other structure of this formula, so none was compared."], "caution": "Some of these results are doubtful; see the notes after them.", "values": {"formation_energy_eV_per_atom": -0.684, "energy_above_hull_meV_per_atom": 91, "cohesive_energy_eV_per_atom": 3.45, "band_gap_eV": 0.0, "states_at_fermi_level_per_eV_per_atom": 0.2, "unenhanced_sommerfeld_coefficient_mJ_per_K2_per_mol_of_atoms": 0.47, "density_g_per_cm3": 5.83, "volume_Å3_per_atom": 28.15, "magnetic_order": "antiferromagnetic", "kind_of_order_is_decided_in_this_method": false, "net_moment_μB_per_formula_unit": 0.0, "formation_energy_with_spin_orbit_eV_per_atom": -0.68, "band_gap_with_spin_orbit_eV": 0.0, "states_at_fermi_level_with_spin_orbit_per_eV_per_atom": 0.2, "dimensions_of_bonding": 3, "is_polar": false, "nearest_neighbours_Å": {"Ag–Se": 2.57, "Sb–Se": 2.64, "Ba–Se": 3.4}, "neighbours": {"Ag": "4 Se (2 at 2.57 and 2 at 2.94 Å, the nearest two 178° apart) and 1 Ag at 2.98 Å [AgSe₄, with angles of 87, 92, 133 and 178°]", "Ba": "8 Se (4 at 3.40 and 4 at 3.42 Å) [BaSe₈ triangular dodecahedron]", "Sb": "4 Se at 2.64 Å [SbSe₄ tetrahedron]", "Se": "2 Ag at 2.57 and 2.94 Å, 1 Sb at 2.64 Å and 2 Ba at 3.40 and 3.42 Å"}, "shortest_distances_of_other_pairs_Å": {"Ag–Sb": 3.86}, "lowest_mixture_of_other_formulas": [{"formula": "Ba4Sb4Se11", "space_group": "Pnnm", "share_of_atoms": 0.594, "formation_energy_eV_per_atom": -1.224, "structure_is_from": "the Materials Project"}, {"formula": "Ag2Se", "space_group": "P2_12_12_1", "share_of_atoms": 0.344, "formation_energy_eV_per_atom": -0.125, "structure_is_from": "the Materials Project"}, {"formula": "AgSe2", "space_group": "Pa-3", "share_of_atoms": 0.062, "formation_energy_eV_per_atom": -0.088, "structure_is_by_analogy": true}], "energy_above_that_mixture_meV_per_atom": 91}, "structure": {"cell": {"a": 7.129, "b": 7.543, "c": 8.376}, "sites": [["Ag", "4i", 0, 0, 0.322], ["Ba", "2b", 0.5, 0, 0], ["Sb", "2d", 0, 0.5, 0], ["Se", "8k", 0.2116, 0.2961, 0.1823]], "relaxed_in": "r²SCAN+rVV10", "before_relaxation": {"source": "a calculated one from the Alexandria database", "space_group": "I222", "cell": {"a": 7.143, "b": 7.714, "c": 8.612}, "sites": [["Ag", "4i", 0, 0, 0.3194], ["Ba", "2b", 0.5, 0, 0], ["Sb", "2d", 0, 0.5, 0], ["Se", "8k", 0.2107, 0.2994, 0.1842]]}}, "notes_on_the_results": {"notes": ["The states at the Fermi level are averaged over about 0.1 eV. Its bands overlap so little that this average may be what gives it most of them, so they and the Sommerfeld coefficient are only rough.", "Through its 4 Se, Ag shares edges with 4 Ba, and corners with 4 Ag (Ag–Se–Ag 151°) and 4 Sb. Through its 8 Se, Ba shares edges with 8 Ag and 2 Sb, and corners with 8 Ba and 4 Sb. Through its 4 Se, Sb shares edges with 2 Ba, and corners with 8 Ag and 4 Ba.", "The formation energy is relative to fcc Ag, bcc Ba, rhombohedral Sb and trigonal Se.", "The magnetic order is undecided, since the lowest states are too close to rank with confidence. DFT often gives a metal weak moments that the real one lacks, so this one's may not be real.", "In its magnetic order, a distortion strains the crystal by up to 0.3%, which is averaged out in the structure that is given.", "It has no gap, as the valence and conduction bands overlap, by at least 0.08 eV.", "With spin–orbit coupling it has no gap, as the valence and conduction bands overlap by at least 0.07 eV. Without it there is none, as they overlap by at least 0.08 eV. The two overlaps come from different k-points, so a change in them needn't all be the coupling's."], "on_the_method": {"known_error": "On compounds with a large volume per atom in our tests, it missed measured formation enthalpies by 0.06 eV per atom and volumes by 1.7% on average. Its competing phases and elements may have used any of our builds. Put on one zero, their energies agreed within 0.13 meV per atom in nine of ten, but about one magnetic run in fifty ended in another state."}}, "run_times": {"relaxation_and_ground_state": ["The learned potential PET-MAD, first guess at the structure, which DFT may not use (8 atoms): 10 s on 4 vCPUs (Intel Xeon).", "r²SCAN+rVV10 single point, 4 runs (8 atoms): from 19 s (192 k-points, light settings) to 44 s (384 k-points) on 4 vCPUs (Intel Xeon), summing to 2.1 min.", "r²SCAN+rVV10 single point, 8 runs (spin-polarised): from 12 s (8 atoms, 192 k-points, light settings) to 50 s (16 atoms, 96 k-points, light settings) on 16 vCPUs, summing to 3.8 min.", "r²SCAN+rVV10 relaxation, 3 runs: from 9 s (8 atoms, 192 k-points, 6 steps) to 39 s (8 atoms, 192 k-points, spin-polarised, 5 steps) on 16 vCPUs, summing to 85 s.", "r²SCAN+rVV10 single point with band energies, 3 runs (16 atoms, 192 k-points, spin-polarised): from 82 s (bands at 154 k-points) to 2.9 min (bands at 35 k-points) on 16 vCPUs, summing to 7.0 min.", "r²SCAN+rVV10 single point with density of states (16 atoms, 48 k-points, 384-point k-mesh for the density of states, spin-polarised): 2.3 min on 16 vCPUs (Intel Xeon).", "r²SCAN+rVV10+SOC single point with density of states (16 atoms, 48 k-points, 384-point k-mesh for the density of states): 78 s on 16 vCPUs (AMD EPYC).", "r²SCAN+rVV10+SOC single point with band energies (16 atoms, 48 k-points, bands at 11 k-points): 75 s on 16 vCPUs (Intel Xeon).", "Together these used 4.7 vCPU-hours."]}}